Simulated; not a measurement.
{"formula": "C19H17NS", "space_group": "P-1", "property": "Bader charges", "method": {"name": "r²SCAN+rVV10, with Bader's analysis of the density", "program": "our DFT code", "known_error": "In our tests on over 100 crystals, our DFT code's and VASP's mean charges of an element differed by 0.01 e in the median, and by about 0.3 e at most, in perchlorates, where our DFT code's match a calculation with all the electrons."}, "notes": ["Sites are numbered by element in the order of the structure's list, and are given only where an element's atoms differ by 0.05 e or more.", "A Bader charge is not an oxidation state: in a salt it's usually smaller, and in an alloy it also counts how the atoms share the space.", "Our own script averages the atoms' charges, and gives any maximum of the density on a bond between two like atoms of a non-metal or metalloid to those atoms.", "The remaining notes are on the crystal's structure and ground state.", "In a crystal of molecules, the gap in r²SCAN+rVV10 was typically 35 to 45% narrower than by G₀W₀ in our tests."], "structure": {"cell": {"a": 7.111, "b": 10.383, "c": 10.834, "alpha": 110.22, "beta": 92.97, "gamma": 105.72}, "sites": [["C", "2i", 0.0204, 0.4908, 0.1639], ["C", "2i", 0.0372, 0.3697, 0.0635], ["C", "2i", 0.0919, 0.7661, 0.9579], ["C", "2i", 0.1211, 0.163, 0.7145], ["C", "2i", 0.1223, 0.5218, 0.7532], ["C", "2i", 0.144, 0.384, 0.6508], ["C", "2i", 0.2034, 0.0957, 0.7843], ["C", "2i", 0.2202, 0.3033, 0.7267], ["C", "2i", 0.2326, 0.267, 0.3124], ["C", "2i", 0.2326, 0.7798, 0.8753], ["C", "2i", 0.2466, 0.6588, 0.7726], ["C", "2i", 0.2589, 0.153, 0.2081], ["C", "2i", 0.2888, 0.4184, 0.5564], ["C", "2i", 0.3044, 0.2903, 0.4431], ["C", "2i", 0.3846, 0.1677, 0.8677], ["C", "2i", 0.3965, 0.1938, 0.4612], ["C", "2i", 0.4022, 0.3757, 0.8121], ["C", "2i", 0.414, 0.0823, 0.3503], ["C", "2i", 0.4837, 0.3087, 0.8818], ["H", "2i", 0.0216, 0.8939, 0.3491], ["H", "2i", 0.0625, 0.8198, 0.5404], ["H", "2i", 0.0851, 0.8599, 0.0399], ["H", "2i", 0.1166, 0.5971, 0.1772], ["H", "2i", 0.1483, 0.3811, -0.0002], ["H", "2i", 0.1243, -0.0139, 0.7736], ["H", "2i", 0.1591, 0.3381, 0.2921], ["H", "2i", 0.2067, 0.1357, 0.1057], ["H", "2i", 0.2431, 0.4904, 0.5163], ["H", "2i", 0.3352, 0.8845, 0.8906], ["H", "2i", 0.357, 0.6732, 0.7095], ["H", "2i", 0.3757, 0.6339, 0.0519], ["H", "2i", 0.4357, 0.4774, 0.6166], ["H", "2i", 0.4515, 0.115, 0.9198], ["H", "2i", 0.4578, 0.2064, 0.5598], ["H", "2i", 0.4807, 0.4861, 0.8251], ["H", "2i", 0.4866, 0.0067, 0.3624], ["N", "2i", 0.3482, 0.0612, 0.225], ["S", "2i", 0.107, 0.7126, 0.4465]], "relaxed_in": "r²SCAN+rVV10", "starting_structure": "a measured one from the Crystallography Open Database"}, "values": {"mean_charges_e": {"C": 0.02, "H": 0.05, "N": -1.29, "S": 0.0}, "charges_of_unlike_sites_e": {"C1": -0.06, "C2": -0.05, "C3": -0.04, "C4": -0.04, "C5": -0.04, "C6": -0.01, "C7": -0.06, "C8": -0.04, "C9": -0.06, "C10": -0.05, "C11": -0.05, "C12": 0.55, "C13": 0.02, "C14": -0.03, "C15": -0.04, "C16": -0.05, "C17": -0.06, "C18": 0.55, "C19": -0.04, "H1": 0.06, "H2": -0.03, "H3": 0.07, "H4": 0.06, "H5": 0.06, "H6": 0.05, "H7": 0.08, "H8": 0.06, "H9": 0.05, "H10": 0.06, "H11": 0.06, "H12": 0.06, "H13": 0.03, "H14": 0.07, "H15": 0.07, "H16": 0.05, "H17": 0.06}, "mean_basin_volumes_Å3": {"C": 10.5, "H": 6.5, "N": 15.9, "S": 28.2}}, "ground_state": {"method": "r²SCAN+rVV10", "program": "our DFT code", "energy_above_hull_meV_per_atom": 174, "magnetic_order": "none"}, "notes_on_the_results": {"notes": ["The remaining notes are on the crystal's structure and ground state.", "Its volume ends 6% smaller than in the measured structure from which it began. The calculation leaves out thermal and zero-point expansion."]}, "run_times": {"this_property": ["Our DFT code, r²SCAN+rVV10 single point with Bader charges (76 atoms, 60 k-points): 31 s on 16 vCPUs (AMD EPYC)."]}}